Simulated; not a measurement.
{"formula": "Cu3Au8Zn2", "space_group": "Cmmm", "property": "Bader charges", "method": {"name": "r²SCAN, with Bader's analysis of the density", "program": "our DFT code", "known_error": "In our tests on over 100 crystals, our DFT code's and VASP's mean charges of an element differed by 0.01 e in the median, and by about 0.3 e at most, in perchlorates, where our DFT code's match a calculation with all the electrons."}, "notes": ["Sites are numbered by element in the order of the structure's list, and are given only where an element's atoms differ by 0.05 e or more.", "A Bader charge is not an oxidation state: in a salt it's usually smaller, and in an alloy it also counts how the atoms share the space.", "Our own script averages the atoms' charges, and gives any maximum of the density on a bond between two like atoms of a non-metal or metalloid to those atoms.", "Electrons between the atoms, as in an electride, count as an atom's unless the density has a maximum there.", "The values leave out spin–orbit coupling."], "structure": {"cell": {"a": 7.796, "b": 14.351, "c": 3.992}, "sites": [["Cu", "2a", 0, 0, 0], ["Cu", "4h", 0.2506, 0, 0.5], ["Au", "4j", 0, 0.1278, 0.5], ["Au", "4j", 0, 0.3733, 0.5], ["Au", "8p", 0.2454, 0.3761, 0], ["Zn", "4i", 0, 0.2499, 0]], "relaxed_in": "r²SCAN", "starting_structure": "a calculated one from the Alexandria database"}, "values": {"mean_charges_e": {"Cu": 0.36, "Au": -0.3, "Zn": 0.65}, "charges_of_unlike_sites_e": {"Au1": -0.33, "Au2": -0.26, "Au3": -0.3}, "mean_basin_volumes_Å3": {"Cu": 11.3, "Au": 20.7, "Zn": 11.8}}, "ground_state": {"method": "r²SCAN", "program": "our DFT code", "energy_above_hull_meV_per_atom": 63, "magnetic_order": "none"}, "run_times": {"this_property": ["Our DFT code, r²SCAN single point with Bader charges (13 atoms, 400 k-points): 21 s on 16 vCPUs (Intel Xeon)."]}}